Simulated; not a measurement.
{"formula": "PdF2", "space_group": "P4_2/mnm", "property": "Bader charges", "method": {"name": "r²SCAN, with Bader's analysis of the density", "program": "our DFT code", "known_error": "In our tests on over 100 crystals, our DFT code's and VASP's mean charges of an element differed by 0.01 e in the median, and by about 0.3 e at most, in perchlorates, where our DFT code's match a calculation with all the electrons."}, "notes": ["A Bader charge is not an oxidation state: in a salt it's usually smaller, and in an alloy it also counts how the atoms share the space.", "Our own script averages the atoms' charges, and gives any maximum of the density on a bond between two like atoms of a non-metal or metalloid to those atoms.", "The remaining notes are on the crystal's structure and ground state.", "r²SCAN can choose the wrong magnetic order, or give one to a crystal that really has none."], "caution": "The crystal's structure or ground state is in some doubt; see the notes after the results.", "values": {"mean_charges_e": {"Pd": 1.33, "F": -0.67}, "mean_basin_volumes_Å3": {"Pd": 15.0, "F": 13.6}}, "structure": {"cell": {"a": 5.018, "c": 3.347}, "sites": [["Pd", "2a", 0, 0, 0], ["F", "4f", 0.3029, 0.3029, 0]], "relaxed_in": "r²SCAN", "starting_structure": "a measured one from the Crystallography Open Database"}, "ground_state": {"method": "r²SCAN", "program": "our DFT code", "energy_above_hull_meV_per_atom": 0, "magnetic_order": "antiferromagnetic"}, "notes_on_the_results": {"notes": ["The remaining notes are on the crystal's structure and ground state.", "Without a U, the gap in r²SCAN of a compound with moments on an open d shell can be several times too narrow."]}, "run_times": {"this_property": ["Our DFT code, r²SCAN single point with Bader charges (6 atoms, 432 k-points, spin-polarised): 15 s on 4 vCPUs (AMD EPYC)."]}}